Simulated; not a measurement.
{"formula": "SrNiUS4", "space_group": "P2_1/m", "property": "plasma frequency and Fermi velocity", "method": {"name": "r²SCAN", "program": "The DFT code and BoltzTraP2 26.3.1", "known_error": "In our tests on 28 metals, its plasma frequencies missed the measured ones by 13% in the median and were mostly too high, most of all in the magnets Fe and FeSn, at 1.7 and 2.6 times the measured."}, "notes": ["BoltzTraP2 interpolated the bands from 534 irreducible k-points. The sums over the Fermi surface are at 300 K, without spin–orbit coupling. The plasma frequency is Drude's, unscreened. All electrons are taken to have one mean free path λ, which isn't calculated. Correlations that make electrons heavier are left out.", "In reality an actinide's 5f bands are much changed by spin–orbit coupling and by correlation, which are left out, so these figures are only a rough guide wherever those bands reach the Fermi level.", "These are the figures of the magnetic order that is given, and can change much with that order.", "The remaining notes are on the crystal's structure and ground state.", "A partly filled 5f shell has several states in r²SCAN, and a calculation can end in one that is up to 0.1 eV per atom above the lowest, with another gap and another ranking of the magnetic orders.", "The ground state's moments on uranium are the spins alone, without the orbital moments that spin–orbit coupling brings. The real moments on uranium, and their order, may be quite different, or they may vanish.", "r²SCAN puts the filled 5f levels of uranium too high and the empty ones too low, which can close a gap, and then makes its magnetic order unreliable.", "Without a U, r²SCAN can turn an insulating sulfide or selenide with moments into a metal, as r²SCAN did GaV₄S₈ in our tests, though most such metals had no gap in HSE06 either.", "r²SCAN can give a metal moments that are too large, or that the real one lacks, and can choose the wrong order."], "caution": "The crystal's structure or ground state is in some doubt; see the notes after the results.", "values": {"plasma_frequency_eV": 1.94, "rms_fermi_velocity_1e5_m_per_s": 2.29, "resistivity_times_mean_free_path_1e-16_ohm_m2": 43.9, "lowest_plasma_frequency_eV": 0.43, "highest_plasma_frequency_eV": 3.17, "resistivity_times_mean_free_path_along_best_axis_1e-16_ohm_m2": 21.3, "resistivity_times_mean_free_path_along_worst_axis_1e-16_ohm_m2": 240, "spin_polarisation_of_current_percent": -62}, "structure": {"cell": {"a": 6.485, "b": 5.818, "c": 8.21, "beta": 107.26}, "sites": [["Sr", "2e", 0.2366, 0.25, 0.438], ["Ni", "2e", 0.7342, 0.25, 0.8254], ["U", "2e", 0.2445, 0.25, 0.9396], ["S", "2e", 0.9282, 0.25, 0.0909], ["S", "2e", 0.9308, 0.25, 0.6423], ["S", "4f", 0.4855, 0.5103, 0.7701]], "relaxed_in": "r²SCAN", "starting_structure": "a calculated one from the Alexandria database"}, "ground_state": {"method": "r²SCAN", "program": "dft", "energy_above_hull_meV_per_atom": 87, "magnetic_order": "ferrimagnetic", "kind_of_order_is_decided_in_this_method": false}, "notes_on_the_results": {"notes": ["The plasma frequency is 3.17 eV along b, 1.01 at 8° from a and 0.43 at 8° from the normal to the ab plane, with a root mean square of 1.94.", "The resistivity times λ is 21.3 × 10⁻¹⁶ Ω m² along b, 58.3 at 7° from a and 240 at 7° from the normal to the ab plane, with a harmonic mean of 43.9.", "The mean plasma frequency is 0.84 eV for the majority spin and 1.74 eV for the minority spin, which add in squares. In these sums the two spins have 0.51 and 0.07 states per eV and atom, with root-mean-square velocities of 1.06 and 6.03 × 10⁵ m/s. With one relaxation time, the current's spin polarisation is 62%, in favour of the minority spin.", "The remaining notes are on the crystal's structure and ground state.", "The magnetic order is undecided, since the lowest states are too close to rank with confidence."]}, "run_times": {"this_property": ["r²SCAN single point with band energies, 5 runs (14 atoms, 288 k-points, spin-polarised): from 40 s (bands at 77 k-points) to 2.4 min (bands at 534 k-points) on 16 vCPUs (Intel Xeon), summing to 6.3 min.", "BoltzTraP2, band interpolation and Boltzmann transport, 3 runs (14 atoms, 13 bands): from 6 s (77 irreducible k-points) to 8 s (210 irreducible k-points) on 4 vCPUs (Intel Xeon), summing to 20 s.", "Together these used 1.7 vCPU-hours."]}}